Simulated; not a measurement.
{"formula": "KZn4P3", "space_group": "R-3m", "property": "point defect", "of": {"defect": "P on Zn's site", "site": ["Zn", "6c", 0, 0, 0.4134]}, "method": {"name": "r²SCAN supercell at one k-point, searched from several starting structures in PBEsol, corrected for its size, and set against HSE06's band edges", "program": "VASP 6.6.1, with our DFT code for the band edges and the permittivity, and pydefect 0.10.1 for the correction"}, "notes": ["Charges from +3 to +1 were calculated, in a supercell of 56 atoms whose images lie 10.6 Å apart. There, at one mean-value k-point, away from Γ, VASP relaxed twelve defect structures with PBEsol, and then, with r²SCAN, the best at each charge that the defect held. A relaxation stops, often at its first step in the second functional, once it is predicted to gain under 4 meV more in the first or 8 meV in the second, and that gain is counted. One that runs out of steps may have up to 50 meV left. The size correction (after Kumagai and Oba) uses a static permittivity of 18 to 29 by axis. Of two sites it is on the one that is lowest at a charge of +3, by 0.16 eV in PBEsol. Its other charges were started only there, and on another site its levels may differ."], "caution": "Some of these results are doubtful; see the notes after them.", "structure": {"cell": {"a": 4.015, "c": 34.23}, "sites": [["K", "3a", 0, 0, 0], ["Zn", "6c", 0, 0, 0.1964], ["Zn", "6c", 0, 0, 0.4134], ["P", "3b", 0, 0, 0.5], ["P", "6c", 0, 0, 0.265]], "relaxed_in": "r²SCAN", "starting_structure": "a measured one from the Crystallography Open Database"}, "values": {"host_band_gap_eV": 1.2, "stable_charges": [3, 1], "further_charges_may_be_stable": true, "transition_levels": [{"charges": "+3/+1", "above_valence_band_eV": 0.17, "below_conduction_band_eV": 1.03}], "formation_energy_with_fermi_level_at_valence_band_top_eV": {"+3": 1.24, "+2": 1.5, "+1": 1.58}, "formation_energy_with_fermi_level_in_mid_gap_eV": 2.18, "growth_for_these_energies": {"favours_the_defect": "most", "chemical_potentials_from_elements_at_0_K_eV": {"P": -0.37, "Zn": -0.26}, "in_equilibrium_with": ["solid ZnP₂ from the Materials Project", "solid KZnP from the Materials Project"]}, "opposite_growth": {"chemical_potentials_from_elements_at_0_K_eV": {"P": -0.7, "Zn": -0.03}, "in_equilibrium_with": ["solid KZnP from the Materials Project", "solid KZn₁₃ from the Materials Project"], "adds_to_formation_energy_eV": 0.56}, "capture_of_a_carrier": {"charge_before": 3, "captures": "electron", "zero_phonon_line_eV": 0.93, "relaxation_energy_eV": 0.37, "mean_phonon_energy_meV": 24, "huang_rhys_factor": 15.6, "classical_barrier_to_nonradiative_capture_eV": 0.21, "emission_peak_if_radiative_eV": 0.56, "emission_width_at_300_K_eV": 0.34}}, "ground_state": {"method": "r²SCAN", "program": "our DFT code", "energy_above_hull_meV_per_atom": 0, "magnetic_order": "none"}, "notes_on_the_results": {"notes": ["Aligned by the mean electrostatic potential, HSE06's valence-band top lies 0.28 eV below r²SCAN's, and its conduction-band bottom 0.18 eV above r²SCAN's, whose gap is 0.73 eV with the supercell's settings. Unless it is said below, a deep level stays put while those edges move, so its depth changes by that edge's shift.", "The level (+3/+1) takes more than one electron at once, but there the charge +2 lies 0.10 eV higher, so near that a negative U isn't shown.", "At a charge of +3, it has 4 P at 2.19 to 2.26 Å, where Zn had 3 P at 2.35 Å, and lies 0.4 Å off the site. At a charge of +1, it has 3 P at 2.22 to 2.28 Å, where Zn had 3 P at 2.35 Å.", "At a charge of +3 the defect can capture an electron from the conduction-band bottom, which frees 0.93 eV. The atoms then move, by 2.7 amu^½ Å in mass-weighted distance, and give 0.37 eV to phonons, so the emission peaks at 0.56 eV. Of that relaxation, 0.14 eV is the correction for the cell's size, mostly for the ions' polarisation beyond it. The motion and its forces are only those within the cell. By the forces that set off that motion, the phonons' mean energy is 24 meV, and so the Huang–Rhys factor is 16. That makes the band 0.22 eV wide at half its height in the cold, and 0.34 eV at 300 K. The two states' parabolas cross 0.21 eV up, which is the classical barrier to capture without light. Any error in HSE06's gap passes into these energies. This capture is at the level (+3/+2), 0.26 eV above the valence-band top and 0.93 eV below the conduction-band bottom. That isn't among the levels above, since the state at a charge of +2 misses being stable by 0.10 eV where it comes nearest. In that state, with one unpaired electron and 45% of the atoms' spin on two P, it has 4 P at 2.22 to 2.54 Å, where Zn had 3 P at 2.35 Å, and lies 0.3 Å off the site. Stiff modes rule the phonons' mean energy, so the Huang–Rhys factor is a lower bound. In our tests in GaN, this method's emission peaks were 0.15 to 0.9 eV too low.", "No run was made at a negative charge, since the search stops where PBEsol shows no level of the defect's own for more electrons, so such a state isn't ruled out. That near the valence-band top, and at so high a charge, (+3/+1) may not lie in the gap at all, given the error of the correction for the cell's size. No search was made for a distortion that traps its electron on the host's atoms, and one so light is taken to stay free.", "No charge more negative than +1 was calculated. The defect may rearrange again to take more carriers, so which of those are stable isn't known.", "These numbers aren't settled, and are only for information. With the Fermi level at the valence-band top, the formation energy came out at 2.77 eV at a charge of 0. Counted from the valence-band top, the runs put the level (+1/0) at 1.19 eV.", "The level (+3/+1) lies inside r²SCAN's own valence band, and would leave the gap if it moved with that edge to HSE06's. Only the nearest neighbours are listed, so longer bonds may be left out.", "The remaining notes are on the crystal's structure and ground state.", "Learned potentials relaxed some other structures of this formula and put them higher, and DFT didn't calculate them, so one may still be lower.", "At its size, the gap in r²SCAN is typically 20 to 40% too narrow, by our tests, and can be under half the real one."], "on_the_method": {"known_error": "This sort of defect wasn't checked systematically, but donors' levels deeper than 0.1 eV were 0.4 eV from measured ones on average, and anion vacancies' 0.6 eV; formation energies were 0.5 eV off for Schottky and Frenkel pairs, nearly all in halides, and a like calculation of neutral oxygen vacancies was 0.8 eV off."}}, "run_times": {"this_property": ["Our DFT code, r²SCAN single point (8 atoms, 100 k-points): 7 s on 4 vCPUs (Intel Xeon).", "Our DFT code, HSE06 single point with band energies (8 atoms, 98 k-points, bands at 1 k-point): 18 s on 16 vCPUs (AMD EPYC).", "Our DFT code, r²SCAN single point with band energies (8 atoms, 98 k-points, bands at 4 k-points): 7 s on 4 vCPUs (Intel Xeon).", "Our DFT code, r²SCAN DFPT Γ-point phonons, permittivity and Born charges with their ground state (8 atoms, 169 k-points, 512-point k-mesh for the density and further k-points of its own for the field's response): 2.1 min on 16 vCPUs (Intel Xeon).", "pydefect, finite-size charge corrections, 17 runs: 2 to 3 s each on 4 vCPUs (AMD EPYC), summing to 42 s.", "Its runs, timed or not, include those on the perfect crystal, and any on an element, but not those behind its hull of competing phases."]}}